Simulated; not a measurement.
{"formula": "Mg9In2Al", "space_group": "P4/mmm", "property": "Bader charges", "method": {"name": "r²SCAN, with Bader's analysis of the density", "program": "our DFT code", "known_error": "In our tests on over 100 crystals, our DFT code's and VASP's mean charges of an element differed by 0.01 e in the median, and by about 0.3 e at most, in perchlorates, where our DFT code's match a calculation with all the electrons."}, "notes": ["Sites are numbered by element in the order of the structure's list, and are given only where an element's atoms differ by 0.05 e or more.", "A Bader charge is not an oxidation state: in a salt it's usually smaller, and in an alloy it also counts how the atoms share the space.", "Our own script averages the atoms' charges, and gives any maximum of the density on a bond between two like atoms of a non-metal or metalloid to those atoms.", "Electrons between the atoms, as in an electride, count as an atom's unless the density has a maximum there."], "values": {"mean_charges_e": {"Mg": 1.16, "In": -3.27, "Al": -3.88}, "charges_of_unlike_sites_e": {"Mg1": 1.2, "Mg2": 1.12, "Mg3": 1.14, "Mg4": 1.18}, "mean_basin_volumes_Å3": {"Mg": 10.5, "In": 54.6, "Al": 56.8}}, "structure": {"cell": {"a": 4.423, "c": 13.31}, "sites": [["Mg", "1a", 0, 0, 0], ["Mg", "2e", 0, 0.5, 0.5], ["Mg", "2g", 0, 0, 0.3308], ["Mg", "4i", 0, 0.5, 0.1605], ["In", "2h", 0.5, 0.5, 0.331], ["Al", "1c", 0.5, 0.5, 0]], "relaxed_in": "r²SCAN", "starting_structure": "a calculated one from the Alexandria database"}, "ground_state": {"method": "r²SCAN", "program": "our DFT code", "energy_above_hull_meV_per_atom": 9, "magnetic_order": "none"}, "run_times": {"this_property": ["Our DFT code, r²SCAN single point with Bader charges (12 atoms, 384 k-points): 35 s on 4 vCPUs (AMD EPYC)."]}}